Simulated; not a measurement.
{"series": "Capture at the (+1/0) level of Re on a group-IV site, in several hosts", "what_changes": "the host", "about": "These values are gathered from the members' own records, and the series may have further members that aren't given here. A pair of members is compared in the methods that have both. The methods disagree on it if two put it in opposite orders, each by more than any stated margin, and it's otherwise too close to tell if one is within that margin. Signs are counted likewise. A percentage is null where the mean size is within the margin. Agreement between methods doesn't show that they're right.", "quantities": [{"quantity": "the level above the valence band, in eV", "methods_and_checks": ["DFT, in supercells of 120 to 224 sites, with the screened hybrid HSE06, r²SCAN with 1/ε∞ of exact exchange (DD-r²SCAN), the middle-range hybrid HISS and plain r²SCAN. Each has its own band edges and its own curves, along the line between the two charges' minima. A small v is a vacancy. HSE06's levels passed their lab check, missing 55 measured ones, mostly in Si, Ge and GaN, by 0.13 eV on average (10% of the gap), while HISS's and r²SCAN's failed it. HSE06's differences within a host missed by 0.14 eV, nearly their own mean size, its only three in oxides were about 0.4 eV too shallow, and no gate oxide or silicon nitride was checked."], "members": [{"member": "Re_Si in SiGe, ordered as zinc blende (the real alloy is random)", "note": "It's outside the gap in r²SCAN.", "HSE06": 0.04, "DD-r²SCAN": 0.06, "HISS": 0.22, "r²SCAN": -0.09}, {"member": "Re_Si in silicon", "note": "It's outside the gap in r²SCAN.", "HSE06": 0.03, "DD-r²SCAN": 0.04, "HISS": 0.24, "r²SCAN": -0.14}, {"member": "Re_Si in 4H-SiC", "note": "It lies on the quasi-cubic site of Si.", "HSE06": 1.97, "DD-r²SCAN": 2.18, "HISS": 2.24, "r²SCAN": 1.68}, {"member": "Re_C in diamond", "HSE06": 1.55, "DD-r²SCAN": 1.74, "HISS": 1.93, "r²SCAN": 1.14}], "agreement": {"margin": 0.03, "all methods": {"on_each_member's_sign": {"agree": 2, "disagree": 2}, "on_each_pair's_order": {"agree": 5, "disagree": 0, "too_close_to_tell": 1}}, "DD-r²SCAN against HSE06": {"on_each_member's_sign": {"agree": 3, "disagree": 0, "too_close_to_tell": 1}, "on_each_pair's_order": {"agree": 5, "disagree": 0, "too_close_to_tell": 1}, "mean_difference": 0.108, "mean_absolute_difference_as_percent_of_the_mean_size": 12.0, "mean_absolute_difference_in_changes_between_members_as_percent_of_their_mean_size": 10.5}, "HISS against HSE06": {"on_each_member's_sign": {"agree": 3, "disagree": 0, "too_close_to_tell": 1}, "on_each_pair's_order": {"agree": 5, "disagree": 0, "too_close_to_tell": 1}, "mean_difference": 0.26, "mean_absolute_difference_as_percent_of_the_mean_size": 29.0, "mean_absolute_difference_in_changes_between_members_as_percent_of_their_mean_size": 9.0}, "r²SCAN against HSE06": {"on_each_member's_sign": {"agree": 2, "disagree": 1, "too_close_to_tell": 1}, "on_each_pair's_order": {"agree": 5, "disagree": 0, "too_close_to_tell": 1}, "mean_difference": -0.25, "mean_absolute_difference_as_percent_of_the_mean_size": 27.9, "mean_absolute_difference_in_changes_between_members_as_percent_of_their_mean_size": 13.1}}}, {"quantity": "the mean of the two charges' relaxation energies, in eV", "methods_and_checks": ["DFT, in supercells of 120 to 224 sites, with the screened hybrid HSE06, r²SCAN with 1/ε∞ of exact exchange (DD-r²SCAN), the middle-range hybrid HISS and plain r²SCAN. Each has its own band edges and its own curves, along the line between the two charges' minima. A small v is a vacancy. These missed their lab check: 20 in HSE06, mostly in GaN, were too large by 0.17 eV on average (53% of their mean), as an offset and not a factor, though changes within a host were good to 28%."], "members": [{"member": "Re_Si in SiGe, ordered as zinc blende (the real alloy is random)", "HSE06": 0.05, "DD-r²SCAN": 0.05, "HISS": 0.06, "r²SCAN": 0.04}, {"member": "Re_Si in silicon", "HSE06": 0.06, "DD-r²SCAN": 0.06, "HISS": 0.07, "r²SCAN": 0.04}, {"member": "Re_Si in 4H-SiC", "note": "It lies on the quasi-cubic site of Si.", "HSE06": 0.28, "DD-r²SCAN": 0.28, "HISS": 0.3, "r²SCAN": 0.26}, {"member": "Re_C in diamond", "HSE06": 0.04, "DD-r²SCAN": 0.04, "HISS": 0.04, "r²SCAN": 0.04}], "agreement": {"margin": 0.03, "all methods": {"on_each_member's_sign": {"agree": 4, "disagree": 0}, "on_each_pair's_order": {"agree": 3, "disagree": 0, "too_close_to_tell": 3}}, "DD-r²SCAN against HSE06": {"on_each_member's_sign": {"agree": 4, "disagree": 0}, "on_each_pair's_order": {"agree": 3, "disagree": 0, "too_close_to_tell": 3}, "mean_difference": 0.0, "mean_absolute_difference_as_percent_of_the_mean_size": 0.0, "mean_absolute_difference_in_changes_between_members_as_percent_of_their_mean_size": 0.0}, "HISS against HSE06": {"on_each_member's_sign": {"agree": 4, "disagree": 0}, "on_each_pair's_order": {"agree": 3, "disagree": 0, "too_close_to_tell": 3}, "mean_difference": 0.01, "mean_absolute_difference_as_percent_of_the_mean_size": 9.3, "mean_absolute_difference_in_changes_between_members_as_percent_of_their_mean_size": 8.2}, "r²SCAN against HSE06": {"on_each_member's_sign": {"agree": 4, "disagree": 0}, "on_each_pair's_order": {"agree": 3, "disagree": 0, "too_close_to_tell": 3}, "mean_difference": -0.0125, "mean_absolute_difference_as_percent_of_the_mean_size": 11.6, "mean_absolute_difference_in_changes_between_members_as_percent_of_their_mean_size": 9.6}}}, {"quantity": "the classical barrier to capturing a hole, in eV, where the level is in the gap and the curves give one under 2.5", "methods_and_checks": ["DFT, in supercells of 120 to 224 sites, with the screened hybrid HSE06, r²SCAN with 1/ε∞ of exact exchange (DD-r²SCAN), the middle-range hybrid HISS and plain r²SCAN. Each has its own band edges and its own curves, along the line between the two charges' minima. A small v is a vacancy. These missed their lab check: half of 16 in HSE06 were 0.12 to 2.3 eV where the measured activation energy is under 0.09, so a high one doesn't show that the real capture is slow."], "members": [{"member": "Re_Si in SiGe, ordered as zinc blende (the real alloy is random)", "HSE06": 0.0, "DD-r²SCAN": 0.0}, {"member": "Re_Si in silicon", "HSE06": 0.0, "DD-r²SCAN": 0.0}, {"member": "Re_Si in 4H-SiC", "note": "It lies on the quasi-cubic site of Si."}, {"member": "Re_C in diamond", "note": "HSE06's is over 2.5."}]}]}